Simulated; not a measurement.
{"property": "core-level binding energies and their shifts (XPS)", "surface": "bare cubic TaN(100), distorted", "species": "SiH3(NSi2H6) (trisilylamine), adsorbed whole. 3 of its H are each bonded to 1 Ta of the surface; its N is bonded to 1 Ta of the surface; 2 of its Si are each bonded to 1 N of the surface. Within the slab 1 Ta–N bond opened.", "series": ["Core levels after adsorption of the monoaminosilanes on bare cubic TaN(100), distorted, changing the amino group"], "slab": "The slab was cut from the bulk crystal, with 3 atomic layers. The lowest is held at the bulk's places. The best arrangements from annealing with the learned potential PET-MAD-S were at most 0.01 eV lower in DFT. Here its cell has 48 Ta, 49 N, 3 Si and 9 H in all, on 1.54 nm², which makes 0.65 of the added species per nm². Real cubic TaN has vacancies. This perfect, thin slab distorts, which lifts one top N in four and lowers the energy by about 0.17 eV for each top Ta. That pattern is this cell's, not a measured one, and an adsorbate can change it. The clean face is metastable, as a rearranged form of a slab of 64 atoms lies about 0.9 eV lower in r²SCAN+rVV10.", "definition": "A binding energy is the energy that takes one electron out of that atom's core shell, with the other electrons relaxed and the nuclei held, as in the main line of an X-ray photoelectron spectrum (XPS). It counts from the Fermi level. For a shift from a gas, the clean face's work function is added. A shift is this line less the other, so that a positive one is a higher binding energy. Its initial-state part is the change in the depth of the shell's Kohn–Sham level without a hole, and its final-state part is the rest, which is negative where the hole is better screened. Satellites, multiplets and vibrations are left out.", "method": "Plane-wave PAW DFT in VASP 6.6.1, in r²SCAN, RPBE and PBEsol, all on that one structure, with a cutoff of 450 eV, real-space projectors, Gaussian smearing of 0.15 eV, a Γ-centred 3×3 mesh, and the Coulomb kernel cut off across the vacuum. The PAW files are Ta_pv, N_GW, Si_GW and H. Each energy is the difference of two self-consistent total energies, with and without the hole (ΔSCF). The hole is spherical and has no spin, and the rest of the core is frozen. The runs have no spin. The electron goes to the Fermi level. Our own classical correction, for a charge and its mirror image with the calculated dipole, takes out the repulsion of the hole's periodic images. Charges are Bader's, from critic2, and count the hole's own. They're only a rough guide to a shift, since a hole makes its atom's basin swell, and the border between two atoms of one element moves easily. So a species' gain of Bader electrons overstates what the hole draws from the slab, most of all where its atom is bonded to the surface. A bond here is a distance within about 0.4 Å of the sum of two covalent radii. For H that is 0.3 Å, but one of the species' that bridges to the surface stays bonded until it's about a fifth further off than in the free molecule.", "scale": "The calculation gives only differences, so each functional is made to match one measured line of each element, which no shift depends on: Si 2p3/2 at 107.1 eV in SiH4 gas (our estimate from the 107.3 eV that Ozaki et al., 2016 give for Si 2p, which we take for the doublet's centre); N 1s at 405.52 eV in NH3 gas (as given by Jana and Herbert, 2023); Ta 4f7/2 at 21.6 eV from the Fermi level in tantalum (as given by the X-Ray Data Booklet).", "known_errors": "Our lab check was on faces of metals, clean and with atoms or small molecules. r²SCAN missed 19 measured shifts of the substrate's own top atoms by 0.07 eV on average, or 20% of their mean size (RPBE by 0.06 eV and PBEsol by 0.06 eV), and by 0.1 at most, and had the right sign in 15 of the 15 of 0.2 eV or more. It missed 34 binding energies by 0.20 eV on average, or 0.05% (RPBE by 0.26 eV and PBEsol by 0.27 eV), and by 0.7 at most. In a change of those from one species or surface to another it missed by 0.29 eV, or 23% of the changes' mean size. That met our own marks. It had no case like this one, with such a species on this sort of substrate, so these values' errors may be larger. The scale of Ta is set in a metallic crystal, and carries over to other materials less well. On such scales r²SCAN's binding energies of gases were off from measurements by -0.1 to +0.1 eV for Sn, -1.2 to -0.3 eV for Ti, -1.1 to -0.3 eV for Cr, +0.3 to +0.4 eV for Fe and +0.2 to +0.9 eV for Co (at most 0.3%), and no other element was tested. A distance between such a line and another element's has that error too, and shifts between like compounds should be surer. On the molecules by which we chose the PAW files, r²SCAN's shifts differed on average from those of all-electron PySCF, whose whole core relaxes, by 0.18 eV for Si (7%; 6 molecules; 0.11 eV in the final-state part alone), 0.04 eV for N (1%; 8 molecules; 0.02 eV in the final-state part alone) and 0.19 eV for Ta (6%; 3 molecules; 0.07 eV in the final-state part alone). In tests on Al, Cu or Ru, a line moved by 0.02 eV on average and 0.07 at most with the holes twice as far apart, at the same coverage (6 holes, in PBEsol); by 0.01 eV on average and 0.02 at most with a finer k-mesh (6 holes, in PBEsol); by 0.04 eV on average and 0.14 at most with a cutoff of 600 eV and exact projectors (6 holes, in r²SCAN). At the top of a tall species the holes' distance moved one by 0.11 eV. No thicker slab of a metal was tested. No shift of a surface species from a free molecule was checked against measurements, and such a one also has the error of the face's vacuum level. The lines are for this coverage, and include the field of the species in the other cells. In three PBEsol tests outside metals, a quarter of the coverage moved a line by 0.14 to 0.37 eV, or 14 to 27% of the species' change to the vacuum level. A line also depends on its structure: bonds 0.02 Å shorter moved one molecule's Hf 4f by 0.22 eV.", "substrate": {"about": "Its own lines are of a hole in a supercell of 128 atoms of the bulk crystal, at the slab's calculated lattice. The scales' crystals have lattices of their own, so even a pure metal's line can differ a little from the one that sets its scale.", "doubt": "Ta's levels in the clean slab's middle lie 0.8 eV higher than the bulk's, from the Fermi level in r²SCAN. So the slab is probably too thin, or too distorted, and its lines and shifts may be off by as much.", "binding_energy_eV": {"Ta 4f7/2": {"r²SCAN": 24.02, "RPBE": 23.92, "PBEsol": 23.89}, "N 1s": {"r²SCAN": 398.42, "RPBE": 398.45, "PBEsol": 398.64}}, "clean_face's_work_function_eV": {"r²SCAN": 3.28, "RPBE": 3.18, "PBEsol": 3.49}, "work_function_with_the_species_in_r²SCAN_eV": 3.47}, "lines": [{"line": "Si 2p3/2", "atom": "Si1", "which_is": "Si in SiH3(NSi2H6), bonded to 3 H and N, and to N of the surface", "atoms_like_it_with_itself": 1, "bond_lengths_ang": {"H": [1.49, 1.67, 1.69], "N": [1.78], "surface N": [1.76]}, "height_over_the_clean_face's_outermost_heavy_atom_ang": 1.3, "binding_energy_eV": {"r²SCAN": 101.96, "RPBE": 101.84, "PBEsol": 101.76}, "shifts": [{"from": "free SiH3(NSi2H6)'s Si bonded to 3 H and N", "eV": {"r²SCAN": -1.92, "RPBE": -2.06, "PBEsol": -1.86}, "initial-state_part_in_r²SCAN_eV": 0.82, "final-state_part_in_r²SCAN_eV": -2.74}], "in_r²SCAN": {"bader_charge_without_and_with_the_hole_e": [2.81, 2.14], "species'_gain_of_bader_electrons_with_the_hole": 0.77, "correction_for_the_hole's_images_already_included_eV": -0.01}}, {"line": "N 1s", "atom": "N2", "which_is": "N in SiH3(NSi2H6), bonded to 3 Si, and to Ta of the surface", "atoms_like_it_with_itself": 1, "bond_lengths_ang": {"Si": [1.77, 1.78, 1.9], "surface Ta": [2.31]}, "height_over_the_clean_face's_outermost_heavy_atom_ang": 1.6, "binding_energy_eV": {"r²SCAN": 398.52, "RPBE": 398.47, "PBEsol": 398.58}, "shifts": [{"from": "the substrate's own line", "eV": {"r²SCAN": 0.1, "RPBE": 0.02, "PBEsol": -0.06}, "initial-state_part_in_r²SCAN_eV": -0.93, "final-state_part_in_r²SCAN_eV": 1.03}, {"from": "free SiH3(NSi2H6)'s N bonded to 3 Si", "eV": {"r²SCAN": -2.07, "RPBE": -2.15, "PBEsol": -1.94}, "initial-state_part_in_r²SCAN_eV": 0.42, "final-state_part_in_r²SCAN_eV": -2.49}], "in_r²SCAN": {"bader_charge_without_and_with_the_hole_e": [-2.23, -1.72], "species'_gain_of_bader_electrons_with_the_hole": 0.53, "correction_for_the_hole's_images_already_included_eV": -0.02}}, {"line": "Si 2p3/2", "atom": "Si3", "which_is": "Si in SiH3(NSi2H6), bonded to 3 H and N, and to N of the surface", "atoms_like_it_with_itself": 1, "bond_lengths_ang": {"H": [1.49, 1.51, 1.73], "N": [1.9], "surface N": [1.81]}, "height_over_the_clean_face's_outermost_heavy_atom_ang": 1.8, "binding_energy_eV": {"r²SCAN": 101.59, "RPBE": 101.49, "PBEsol": 101.41}, "shifts": [{"from": "free SiH3(NSi2H6)'s Si bonded to 3 H and N", "eV": {"r²SCAN": -2.29, "RPBE": -2.41, "PBEsol": -2.2}, "initial-state_part_in_r²SCAN_eV": 0.32, "final-state_part_in_r²SCAN_eV": -2.61}], "in_r²SCAN": {"bader_charge_without_and_with_the_hole_e": [2.77, 2.0], "species'_gain_of_bader_electrons_with_the_hole": 0.8, "correction_for_the_hole's_images_already_included_eV": -0.02}}, {"line": "Si 2p3/2", "atom": "Si4", "which_is": "Si in SiH3(NSi2H6), bonded to 3 H and N", "atoms_like_it_with_itself": 1, "bond_lengths_ang": {"H": [1.48, 1.48, 1.51], "N": [1.77]}, "height_over_the_clean_face's_outermost_heavy_atom_ang": 2.4, "binding_energy_eV": {"r²SCAN": 101.68, "RPBE": 101.57, "PBEsol": 101.45}, "shifts": [{"from": "free SiH3(NSi2H6)'s Si bonded to 3 H and N", "eV": {"r²SCAN": -2.2, "RPBE": -2.33, "PBEsol": -2.17}, "initial-state_part_in_r²SCAN_eV": 0.16, "final-state_part_in_r²SCAN_eV": -2.36}], "in_r²SCAN": {"bader_charge_without_and_with_the_hole_e": [2.73, 1.86], "species'_gain_of_bader_electrons_with_the_hole": 0.59, "correction_for_the_hole's_images_already_included_eV": -0.02}}, {"line": "Ta 4f7/2", "atom": "Ta5", "which_is": "surface Ta bonded to 5 N, and to N of the species", "atoms_like_it_with_itself": 1, "bond_lengths_ang": {"N": [2.19, 2.2, 2.27, 2.3, 2.39], "species N": [2.31]}, "height_over_the_clean_face's_outermost_heavy_atom_ang": -0.7, "binding_energy_eV": {"r²SCAN": 23.77, "RPBE": 23.65, "PBEsol": 23.62}, "shifts": [{"from": "the substrate's own line", "eV": {"r²SCAN": -0.25, "RPBE": -0.27, "PBEsol": -0.27}, "initial-state_part_in_r²SCAN_eV": -0.4, "final-state_part_in_r²SCAN_eV": 0.15}], "in_r²SCAN": {"bader_charge_without_and_with_the_hole_e": [1.67, 1.16], "correction_for_the_hole's_images_already_included_eV": 0.0}}, {"line": "N 1s", "atom": "N6", "which_is": "surface N bonded to 5 Ta, and to Si of the species", "atoms_like_it_with_itself": 1, "bond_lengths_ang": {"Ta": [2.28, 2.28, 2.33, 2.39, 2.4], "species Si": [1.76]}, "height_over_the_clean_face's_outermost_heavy_atom_ang": -0.5, "binding_energy_eV": {"r²SCAN": 397.98, "RPBE": 398.02, "PBEsol": 398.21}, "shifts": [{"from": "the substrate's own line", "eV": {"r²SCAN": -0.44, "RPBE": -0.43, "PBEsol": -0.43}, "initial-state_part_in_r²SCAN_eV": -0.69, "final-state_part_in_r²SCAN_eV": 0.25}], "in_r²SCAN": {"bader_charge_without_and_with_the_hole_e": [-1.99, -1.6], "correction_for_the_hole's_images_already_included_eV": 0.0}}, {"line": "Ta 4f7/2", "atom": "Ta7", "which_is": "surface Ta bonded to H and 5 N", "atoms_like_it_with_itself": 3, "bond_lengths_ang": {"H": [1.98], "N": [2.18, 2.21, 2.27, 2.28, 2.33]}, "height_over_the_clean_face's_outermost_heavy_atom_ang": -0.6, "binding_energy_eV": {"r²SCAN": 23.7, "RPBE": 23.57, "PBEsol": 23.53}, "shifts": [{"from": "the substrate's own line", "eV": {"r²SCAN": -0.32, "RPBE": -0.35, "PBEsol": -0.36}, "initial-state_part_in_r²SCAN_eV": -0.47, "final-state_part_in_r²SCAN_eV": 0.15}], "in_r²SCAN": {"bader_charge_without_and_with_the_hole_e": [1.72, 1.22], "range_of_the_like_atoms'_initial-state_shifts_from_this_one_eV": [-0.04, 0.13], "correction_for_the_hole's_images_already_included_eV": 0.0}}, {"line": "N 1s", "atom": "N8", "which_is": "surface N bonded to 4 Ta, and to Si of the species", "atoms_like_it_with_itself": 1, "bond_lengths_ang": {"Ta": [2.21, 2.21, 2.24, 2.3], "species Si": [1.81]}, "height_over_the_clean_face's_outermost_heavy_atom_ang": 0.2, "binding_energy_eV": {"r²SCAN": 397.9, "RPBE": 397.94, "PBEsol": 398.12}, "shifts": [{"from": "the substrate's own line", "eV": {"r²SCAN": -0.52, "RPBE": -0.51, "PBEsol": -0.51}, "initial-state_part_in_r²SCAN_eV": -0.73, "final-state_part_in_r²SCAN_eV": 0.21}], "in_r²SCAN": {"bader_charge_without_and_with_the_hole_e": [-1.85, -1.54], "correction_for_the_hole's_images_already_included_eV": 0.0}}], "agreement_of_the_functionals": {"shifts_whose_sign_they_agree_on": 8, "shifts_whose_sign_they_disagree_on": 0, "other_shifts_within_0.1_eV_of_zero_in_one_or_more": 1, "their_mean_span": "0.12 eV, or 10% of the shifts' mean size"}, "clean_face's_top_atoms'_binding_energies_in_r²SCAN_eV": ["N bonded to 5 Ta, 0.0 Å deep: 397.65", "Ta bonded to 5 N, 0.7 Å deep: 23.85", "N bonded to 5 Ta, 0.6 Å deep: 397.33"], "structure": {"about": "In Å, with z along the outward normal. The atoms with lines are numbered, and the rest of the species and the slab's nearest atoms follow.", "cell_ang": [[12.409, 0.0, 0.0], [0.0, 12.409, 0.0], [0.0, 0.0, 19.0]], "atoms": ["Si1 0.00 0.00 0.00", "N2 -1.19 1.28 0.33", "Si3 -0.77 3.13 0.52", "Si4 -2.73 0.92 1.11", "Ta5 -1.38 1.61 -1.96", "N6 0.19 -0.18 -1.74", "Ta7 -1.53 -1.73 -1.91", "N8 0.13 3.09 -1.05", "H 1.28 1.10 -0.01", "H -1.15 -1.22 -0.03", "H 0.74 -0.75 1.05", "H -3.00 -0.54 1.10", "H -2.73 1.39 2.51", "H -3.88 1.58 0.40", "H -1.14 4.74 0.01", "H -2.13 3.30 1.17", "H 0.21 3.41 1.60", "Ta -1.31 4.58 -1.89", "Ta 1.57 1.63 -1.88", "N -2.96 -3.21 -1.20", "N -3.01 3.07 -1.81", "N -1.57 1.68 -4.15", "N -1.24 -1.78 -4.10", "Ta 1.57 4.51 -1.95", "N 0.23 -3.16 -1.80", "N -2.98 0.02 -1.83", "Ta 0.02 0.03 -4.00", "Ta 1.95 -1.80 -1.95", "Ta -4.66 1.59 -1.93", "N 0.20 6.26 -1.80", "Ta -4.35 -1.73 -1.96", "Ta -1.50 -4.60 -1.97", "Ta -2.77 -0.13 -3.99", "N 3.26 -0.03 -1.80", "Ta -2.93 -3.17 -4.03", "Ta 0.12 3.05 -4.01", "N -2.97 6.10 -1.80", "N 1.66 -1.38 -4.03", "Ta -3.23 3.05 -4.03", "N -6.11 3.04 -1.24", "N 1.77 1.27 -4.03"]}, "run_times": ["the ground state of a slab in VASP, in PBEsol and then RPBE and then r²SCAN (109 atoms): 2,647 s on 16 vCPUs (AMD EPYC).", "a core hole of a slab in VASP, in PBEsol and then RPBE and then r²SCAN, 8 runs (109 atoms): 1,653 to 3,551 s each on 16 vCPUs (AMD EPYC, Intel Xeon)."]}